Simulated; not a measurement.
{"formula": "Sr3Mg3In8", "space_group": "Immm", "property": "phonon-limited electrical resistivity", "method": {"name": "Harmonic phonons and their coupling to the electrons by linear response in r²SCAN, without spin–orbit coupling, and then the Boltzmann equation, whose result our own script scales to the converged plasma energy", "program": "dft", "known_error": "In our tests it gave 0.35 to 1.6 times the measured resistivities of 37 compounds, and typically 0.85 times."}, "notes": ["Sr and Mg are ordered here on sites with like surroundings, over which a real sample may mix them at random. The resistivity is the ordered model's. Scattering by disorder is left out, and can far outweigh the phonons', so the disordered alloy's may be many times higher.", "The mesh of phonons stands for a supercell 14 Å wide. The electrons' smearing of 0.4 eV, with which the phonons were calculated, can hide a weak charge-density wave. For the sums over the Fermi surface, the phonons and their coupling were interpolated onto a much denser mesh.", "The resistivity that is given without an axis is the inverse of the conductivity's mean over directions, the mean free path is a mean too, and the plasma energy a root mean square.", "In our tests on 20 superconductors, λ in r²SCAN was typically 1.5 times the value inferred from experiment."], "caution": "Some of these results are doubtful; see the notes after them.", "structure": {"cell": {"a": 4.864, "b": 10.903, "c": 14.477}, "sites": [["Sr", "2a", 0, 0, 0], ["Sr", "4i", 0, 0, 0.2967], ["Mg", "2d", 0.5, 0, 0.5], ["Mg", "4h", 0, 0.1882, 0.5], ["In", "8l", 0, 0.2864, 0.1401], ["In", "8l", 0, 0.3657, 0.3429]], "relaxed_in": "r²SCAN", "starting_structure": "a calculated one from the Alexandria database"}, "values": {"resistivity_300K_microohm_cm": 34, "resistivity_by_axis_300K_microohm_cm": {"a": 31, "b": 52, "c": 26}, "resistivity_rise_300K_percent_per_K": 0.35, "resistivity_77K_microohm_cm": 6.9, "resistivity_of_8nm_wire_along_best_of_three_axes_300K_microohm_cm": 50, "current_weighted_mean_free_path_300K_nm": 8.2, "drude_lifetime_300K_fs": 11, "electronic_thermal_conductivity_by_wiedemann_franz_300K_W_per_m_K": 22, "plasma_energy_eV": 3.6, "plasma_energy_by_axis_eV": {"a": 3.7, "b": 2.9, "c": 4.2}, "root_mean_square_fermi_speed_1e6_m_per_s": 0.65, "states_of_both_spins_at_fermi_level_per_eV_per_atom": 0.33, "electron_phonon_coupling_lambda": 0.38, "transport_electron_phonon_coupling": 0.38, "phonon_energy_below_which_half_of_the_transport_coupling_lies_meV": 9.5, "phonon_energy_below_which_half_of_the_resistivity_at_77K_lies_meV": 7.9}, "ground_state": {"method": "r²SCAN", "program": "dft", "energy_above_hull_meV_per_atom": 13, "magnetic_order": "none"}, "notes_on_the_results": {"notes": ["In μΩ cm, the resistivity is 1207 times the transport coupling, λ_tr, over the square of the plasma energy in eV, times 0.98 for how fully 300 K excites the phonons, and times 0.98 for the rest: the current favours the states that scatter least, and the bands change within kT of the Fermi level. The rise with temperature and the value at 77 K are by Ziman's formula, which at 77 K lay 10 to 80% above the full Boltzmann equation in our tests.", "The wire is a square one along c, the best of three directions at right angles, whose walls scatter every electron diffusely. Wires in other directions may differ: in our two tests on cubic metals, they gave up to 7% more in NiAl, and about twice as much in ReO₃.", "The mean free path isn't scaled to the converged plasma energy, and its convergence with the mesh for the Fermi surface wasn't checked. With an eighth of the points on the mesh for the Fermi surface, the resistivity comes out within 1%, and the wire's differs by under 1%. The full mesh's density of states is within 3% of the converged one. The phonons' own mesh wasn't refined. The phonons were calculated directly at none of the wavevectors that would double the primitive cell, so an instability there could be missed."]}, "run_times": {"this_property": ["r²SCAN single point (14 atoms, 45 k-points): 19 s on 4 vCPUs (Intel Xeon).", "r²SCAN single point (14 atoms, 288 k-points): 19 s on 16 vCPUs (Intel Xeon).", "r²SCAN relaxation, 2 runs (14 atoms): 9 s (96 k-points, 5 steps) and 19 s (288 k-points, 4 steps) on 16 vCPUs.", "r²SCAN DFPT electron–phonon coupling with its ground state, Boltzmann resistivity and Eliashberg equations (14 atoms, 72 k-points, 9-point q-mesh, 1,944-point fine k- and q-mesh): 61 min on 60 vCPUs (Intel Xeon).", "Together these used 61 vCPU-hours."]}}